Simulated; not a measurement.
{"formula": "NaCr3O8", "space_group": "C2/m", "property": "effective masses", "method": {"name": "r²SCAN+U without spin–orbit coupling or phonons, as the bare bands' conductivity masses, averaged over each edge's carriers at 300 K", "program": "The DFT code and BoltzTraP2 26.3.1"}, "notes": ["A carrier's mass is the harmonic mean over directions.", "The distance to the next band is the least at one k-point, among the states within 0.1 eV of the edge.", "The masses are averaged over magnetic domains.", "The moments are held in their order, which a real crystal may have lost at 300 K. Another order, even of nearly the same energy, can halve or double a heavy mass.", "Values are capped at 50 mₑ. A heavier mass is only rough, and the interpolation's noise can make it far too light.", "These masses can depend strongly on the U, and with the same U two codes differed by a quarter in one of our tests. Real carriers in such a crystal may hop as small polarons, which are left out.", "The remaining notes are on the crystal's structure and ground state.", "In our tests on oxides, the gap in r²SCAN with a U missed measured ones by 0.5 eV on average, and was about as often too wide as too narrow.", "r²SCAN+U can choose the wrong magnetic order, or give one to a crystal that really has none."], "caution": "Some of these results are doubtful; see the notes after them.", "structure": {"cell": {"a": 8.458, "b": 5.468, "c": 6.801, "beta": 89.5}, "sites": [["Na", "2a", 0, 0, 0], ["Cr", "2c", 0, 0, 0.5], ["Cr", "4i", 0.3608, 0, 0.274], ["O", "4i", 0.2263, 0, 0.4481], ["O", "4i", 0.2811, 0, 0.0637], ["O", "8j", 0.0274, 0.2478, 0.7061]], "relaxed_in": "r²SCAN+U (U = 1 eV on Cr)", "starting_structure": "a calculated one from the Materials Project"}, "values": {"electron_mass_mₑ": 4.5, "electron_masses_by_direction_mₑ": {"along b": 2.7, "at 30° from c": 4.4, "at 30° from the normal to the bc plane": 14}, "electron_density_of_states_mass_mₑ": 7.4, "effective_density_of_conduction_states_at_300_K_per_cm3": 5e+20, "distance_to_the_next_conduction_band_of_its_spin_eV": 0.02, "hole_mass_mₑ": 13, "hole_masses_by_direction_mₑ": {"along b": 6.3, "at 16° from a": 17, "at 16° from the normal to the ab plane": "over 50"}, "hole_density_of_states_mass_mₑ": 12, "effective_density_of_valence_states_at_300_K_per_cm3": 1e+21, "distance_to_the_next_valence_band_of_its_spin_eV": 0.06}, "ground_state": {"method": "r²SCAN+U", "program": "dft", "energy_above_hull_meV_per_atom": 0, "magnetic_order": "antiferromagnetic"}, "notes_on_the_results": {"notes": ["Holes: 6.32 mₑ along b, 17.0 at 16° from a and 64 at 16° from the normal to the ab plane, with a harmonic mean of 12.9. Their density-of-states mass, with all bands and valleys, is 11.8 mₑ. At the edge's own wavevector, the next band of its spin lies 0.12 eV lower. Among the states within 0.1 eV of the edge, that vertical distance falls to about 0.06 eV.", "The magnetic cell is twice as large as the crystal's primitive cell. That folds the bands, so the next band can be the same one, brought from another wavevector."], "on_the_method": {"known_error": "We have no test on magnets or on bands as narrow as its electrons' and holes', whose masses depend strongly on the functional and the U, and whose real carriers often hop as small polarons."}}, "run_times": {"this_property": ["r²SCAN+U single point with band energies, 5 runs (24 atoms, 144 k-points, spin-polarised): from 18 s (bands at 41 k-points) to 67 s (bands at 320 k-points) on 16 vCPUs (AMD EPYC), summing to 4.1 min.", "BoltzTraP2, band interpolation and Boltzmann transport (24 atoms, 16 bands, 408 irreducible k-points): 11 s on 4 vCPUs (AMD EPYC).", "Together these used 66 vCPU-minutes."]}}